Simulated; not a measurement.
{"formula": "La3Ga5O12", "space_group": "Ia-3d", "property": "shifts of the vibrations at Γ with pressure", "method": {"name": "harmonic modes at Γ, from force constants by perturbation theory in r²SCAN, in cells with 2% less and more volume, with the shape and atoms relaxed", "program": "The DFT code, with our own scripts for the modes and their slopes", "known_error": "In our tests on 14 insulators without moments, half of 62 measured slopes, all under 10 cm⁻¹ per GPa, were met within 0.4, and nine in ten within 1.1."}, "notes": ["A Grüneisen parameter is −d ln ν/d ln V, and a slope is that times the frequency over the bulk modulus, both at zero pressure and 0 K.", "In our tests, two codes' Grüneisen parameters differed by up to 0.15 for lines above 170 cm⁻¹, and mostly by up to 0.4 for those from 90 to 150, and none under 90 was compared. For a line near 90 cm⁻¹ that pressure softens fast, they were −5.9 and −4.4.", "Polar modes are taken at their transverse frequencies.", "The remaining notes are on the crystal's structure and ground state.", "The gap in r²SCAN is typically 20 to 30% too narrow, by our tests."], "structure": {"cell": {"a": 12.662}, "sites": [["La", "24c", 0.125, 0, 0.25], ["Ga", "16a", 0, 0, 0], ["Ga", "24d", 0.375, 0, 0.25], ["O", "96h", 0.0314, 0.0498, 0.6478]], "relaxed_in": "r²SCAN", "starting_structure": "a calculated one from the Materials Project"}, "values": {"highest_mode_slope_cm-1_per_GPa": 5.3, "highest_mode_gruneisen_parameter": 1.23, "least_gruneisen_parameter_of_modes_from_50_cm-1": 0.4, "modes": [{"frequency_cm-1": 83, "symmetry": "T1u", "allowed_in": "infrared", "gruneisen_parameter": 1.8, "slope_cm-1_per_GPa": 0.9, "kinetic_energy_and_motion": "La 79%"}, {"frequency_cm-1": 86, "symmetry": "T2u", "allowed_in": "neither Raman nor infrared", "gruneisen_parameter": 1.4, "slope_cm-1_per_GPa": 0.8, "kinetic_energy_and_motion": "La 74%, Ga 21%"}, {"frequency_cm-1": 101, "symmetry": "T1g", "allowed_in": "neither Raman nor infrared", "gruneisen_parameter": 1.6, "slope_cm-1_per_GPa": 1.0, "kinetic_energy_and_motion": "La 89%"}, {"frequency_cm-1": 102, "symmetry": "T2g", "allowed_in": "Raman", "gruneisen_parameter": 2.4, "slope_cm-1_per_GPa": 1.5, "kinetic_energy_and_motion": "La 84%"}, {"frequency_cm-1": 108, "symmetry": "Eg", "allowed_in": "Raman", "gruneisen_parameter": 0.6, "slope_cm-1_per_GPa": 0.4, "kinetic_energy_and_motion": "La 62%, Ga 26%"}, {"frequency_cm-1": 108, "symmetry": "T1g", "allowed_in": "neither Raman nor infrared", "gruneisen_parameter": 1.5, "slope_cm-1_per_GPa": 1.0, "kinetic_energy_and_motion": "La 91%"}, {"frequency_cm-1": 110, "symmetry": "T1u", "allowed_in": "infrared", "gruneisen_parameter": 0.9, "slope_cm-1_per_GPa": 0.6, "kinetic_energy_and_motion": "Ga 73%, O 17%"}, {"frequency_cm-1": 112, "symmetry": "A2g", "allowed_in": "neither Raman nor infrared", "gruneisen_parameter": 0.5, "slope_cm-1_per_GPa": 0.3, "kinetic_energy_and_motion": "La 72%, Ga 17%"}, {"frequency_cm-1": 115, "symmetry": "T1u", "allowed_in": "infrared", "gruneisen_parameter": 0.9, "slope_cm-1_per_GPa": 0.7, "kinetic_energy_and_motion": "La 79%"}, {"frequency_cm-1": 121, "symmetry": "A2u", "allowed_in": "neither Raman nor infrared", "gruneisen_parameter": 0.8, "slope_cm-1_per_GPa": 0.6, "kinetic_energy_and_motion": "La 63%, Ga 22%, O 15%"}, {"frequency_cm-1": 123, "symmetry": "T2u", "allowed_in": "neither Raman nor infrared", "gruneisen_parameter": 0.6, "slope_cm-1_per_GPa": 0.4, "kinetic_energy_and_motion": "Ga 60%, La 28%"}, {"frequency_cm-1": 137, "symmetry": "Eu", "allowed_in": "neither Raman nor infrared", "gruneisen_parameter": 1.3, "slope_cm-1_per_GPa": 1.1, "kinetic_energy_and_motion": "Ga 53%, La 36%"}, {"frequency_cm-1": 140, "symmetry": "T1u", "allowed_in": "infrared", "gruneisen_parameter": 1.6, "slope_cm-1_per_GPa": 1.4, "kinetic_energy_and_motion": "Ga 63%, La 27%"}, {"frequency_cm-1": 143, "symmetry": "T1g", "allowed_in": "neither Raman nor infrared", "gruneisen_parameter": 1.6, "slope_cm-1_per_GPa": 1.4, "kinetic_energy_and_motion": "Ga 60%, La 23%, O 18%"}, {"frequency_cm-1": 145, "symmetry": "T2u", "allowed_in": "neither Raman nor infrared", "gruneisen_parameter": 1.1, "slope_cm-1_per_GPa": 0.9, "kinetic_energy_and_motion": "La 48%, Ga 46%"}, {"frequency_cm-1": 157, "symmetry": "T2u", "allowed_in": "neither Raman nor infrared", "gruneisen_parameter": 0.4, "slope_cm-1_per_GPa": 0.4, "kinetic_energy_and_motion": "Ga 87%"}, {"frequency_cm-1": 157, "symmetry": "T2g", "allowed_in": "Raman", "gruneisen_parameter": 1.2, "slope_cm-1_per_GPa": 1.2, "kinetic_energy_and_motion": "Ga 50%, La 39%"}, {"frequency_cm-1": 162, "symmetry": "Eu", "allowed_in": "neither Raman nor infrared", "gruneisen_parameter": 1.4, "slope_cm-1_per_GPa": 1.4, "kinetic_energy_and_motion": "Ga 62%, La 32%"}, {"frequency_cm-1": 169, "symmetry": "T2g", "allowed_in": "Raman", "gruneisen_parameter": 1.8, "slope_cm-1_per_GPa": 1.9, "kinetic_energy_and_motion": "Ga 58%, La 22%, O 21%"}, {"frequency_cm-1": 175, "symmetry": "T2g", "allowed_in": "Raman", "gruneisen_parameter": 1.59, "slope_cm-1_per_GPa": 1.7, "kinetic_energy_and_motion": "La 46%, Ga 35%, O 19%"}, {"frequency_cm-1": 178, "symmetry": "T1g", "allowed_in": "neither Raman nor infrared", "gruneisen_parameter": 1.15, "slope_cm-1_per_GPa": 1.3, "kinetic_energy_and_motion": "Ga 57%, La 28%"}, {"frequency_cm-1": 187, "symmetry": "T1g", "allowed_in": "neither Raman nor infrared", "gruneisen_parameter": 1.51, "slope_cm-1_per_GPa": 1.8, "kinetic_energy_and_motion": "La 55%, Ga 31%"}, {"frequency_cm-1": 189, "symmetry": "T1u", "allowed_in": "infrared", "gruneisen_parameter": 0.89, "slope_cm-1_per_GPa": 1.0, "kinetic_energy_and_motion": "Ga 85%"}, {"frequency_cm-1": 204, "symmetry": "A1u", "allowed_in": "neither Raman nor infrared", "gruneisen_parameter": 1.13, "slope_cm-1_per_GPa": 1.4, "kinetic_energy_and_motion": "Ga 87%"}, {"frequency_cm-1": 212, "symmetry": "A2u", "allowed_in": "neither Raman nor infrared", "gruneisen_parameter": 1.04, "slope_cm-1_per_GPa": 1.4, "kinetic_energy_and_motion": "O 50%, La 28%, Ga 23%"}, {"frequency_cm-1": 214, "symmetry": "T2u", "allowed_in": "neither Raman nor infrared", "gruneisen_parameter": 1.74, "slope_cm-1_per_GPa": 2.3, "kinetic_energy_and_motion": "Ga 72%, O 18%"}, {"frequency_cm-1": 217, "symmetry": "Eu", "allowed_in": "neither Raman nor infrared", "gruneisen_parameter": 1.07, "slope_cm-1_per_GPa": 1.4, "kinetic_energy_and_motion": "Ga 62%, La 24%"}, {"frequency_cm-1": 219, "symmetry": "T1u", "allowed_in": "infrared", "gruneisen_parameter": 1.69, "slope_cm-1_per_GPa": 2.3, "kinetic_energy_and_motion": "Ga 58%, O 26%, La 16%"}, {"frequency_cm-1": 223, "symmetry": "T2u", "allowed_in": "neither Raman nor infrared", "gruneisen_parameter": 2.29, "slope_cm-1_per_GPa": 3.2, "kinetic_energy_and_motion": "Ga 63%, O 25%"}, {"frequency_cm-1": 230, "symmetry": "T2g", "allowed_in": "Raman", "gruneisen_parameter": 1.01, "slope_cm-1_per_GPa": 1.4, "kinetic_energy_and_motion": "Ga 61%, O 37%"}, {"frequency_cm-1": 235, "symmetry": "T1u", "allowed_in": "infrared", "gruneisen_parameter": 1.91, "slope_cm-1_per_GPa": 2.8, "kinetic_energy_and_motion": "Ga 84%"}, {"frequency_cm-1": 244, "symmetry": "A1u", "allowed_in": "neither Raman nor infrared", "gruneisen_parameter": 0.83, "slope_cm-1_per_GPa": 1.2, "kinetic_energy_and_motion": "Ga 80%, O 20%"}, {"frequency_cm-1": 246, "symmetry": "T2u", "allowed_in": "neither Raman nor infrared", "gruneisen_parameter": 1.46, "slope_cm-1_per_GPa": 2.2, "kinetic_energy_and_motion": "Ga 69%, La 18%"}, {"frequency_cm-1": 254, "symmetry": "Eg", "allowed_in": "Raman", "gruneisen_parameter": 1.23, "slope_cm-1_per_GPa": 1.9, "kinetic_energy_and_motion": "Ga 35%, La 33%, O 32%"}, {"frequency_cm-1": 262, "symmetry": "Eu", "allowed_in": "neither Raman nor infrared", "gruneisen_parameter": 1.04, "slope_cm-1_per_GPa": 1.7, "kinetic_energy_and_motion": "Ga 82%, O 16%"}, {"frequency_cm-1": 266, "symmetry": "T2g", "allowed_in": "Raman", "gruneisen_parameter": 1.42, "slope_cm-1_per_GPa": 2.4, "kinetic_energy_and_motion": "O 82%"}, {"frequency_cm-1": 268, "symmetry": "A2g", "allowed_in": "neither Raman nor infrared", "gruneisen_parameter": 1.0, "slope_cm-1_per_GPa": 1.7, "kinetic_energy_and_motion": "Ga 57%, La 26%, O 17%"}, {"frequency_cm-1": 270, "symmetry": "T1g", "allowed_in": "neither Raman nor infrared", "gruneisen_parameter": 1.84, "slope_cm-1_per_GPa": 3.1, "kinetic_energy_and_motion": "O 96%"}, {"frequency_cm-1": 278, "symmetry": "T1u", "allowed_in": "infrared", "gruneisen_parameter": 1.4, "slope_cm-1_per_GPa": 2.4, "kinetic_energy_and_motion": "O 46%, Ga 39%, La 16%"}, {"frequency_cm-1": 283, "symmetry": "Eg", "allowed_in": "Raman", "gruneisen_parameter": 1.76, "slope_cm-1_per_GPa": 3.1, "kinetic_energy_and_motion": "O 99%"}, {"frequency_cm-1": 298, "symmetry": "A2g", "allowed_in": "neither Raman nor infrared", "gruneisen_parameter": 1.09, "slope_cm-1_per_GPa": 2.0, "kinetic_energy_and_motion": "O 89%"}, {"frequency_cm-1": 300, "symmetry": "A2u", "allowed_in": "neither Raman nor infrared", "gruneisen_parameter": 2.06, "slope_cm-1_per_GPa": 3.9, "kinetic_energy_and_motion": "Ga 53%, O 43%; stretches Ga–O"}, {"frequency_cm-1": 304, "symmetry": "T1g", "allowed_in": "neither Raman nor infrared", "gruneisen_parameter": 1.06, "slope_cm-1_per_GPa": 2.0, "kinetic_energy_and_motion": "O 91%"}, {"frequency_cm-1": 307, "symmetry": "T1u", "allowed_in": "infrared", "gruneisen_parameter": 1.33, "slope_cm-1_per_GPa": 2.5, "kinetic_energy_and_motion": "O 62%, Ga 24%"}, {"frequency_cm-1": 309, "symmetry": "T2u", "allowed_in": "neither Raman nor infrared", "gruneisen_parameter": 2.03, "slope_cm-1_per_GPa": 3.9, "kinetic_energy_and_motion": "O 89%"}, {"frequency_cm-1": 320, "symmetry": "Eu", "allowed_in": "neither Raman nor infrared", "gruneisen_parameter": 1.56, "slope_cm-1_per_GPa": 3.1, "kinetic_energy_and_motion": "O 93%"}, {"frequency_cm-1": 320, "symmetry": "T1u", "allowed_in": "infrared", "gruneisen_parameter": 1.01, "slope_cm-1_per_GPa": 2.0, "kinetic_energy_and_motion": "O 86%"}, {"frequency_cm-1": 328, "symmetry": "A1g", "allowed_in": "Raman", "gruneisen_parameter": 1.87, "slope_cm-1_per_GPa": 3.8, "kinetic_energy_and_motion": "O 100%"}, {"frequency_cm-1": 329, "symmetry": "T2u", "allowed_in": "neither Raman nor infrared", "gruneisen_parameter": 1.37, "slope_cm-1_per_GPa": 2.8, "kinetic_energy_and_motion": "O 75%, Ga 24%"}, {"frequency_cm-1": 332, "symmetry": "T1g", "allowed_in": "neither Raman nor infrared", "gruneisen_parameter": 1.04, "slope_cm-1_per_GPa": 2.1, "kinetic_energy_and_motion": "O 94%"}, {"frequency_cm-1": 333, "symmetry": "T2u", "allowed_in": "neither Raman nor infrared", "gruneisen_parameter": 1.23, "slope_cm-1_per_GPa": 2.5, "kinetic_energy_and_motion": "O 92%"}, {"frequency_cm-1": 333, "symmetry": "Eg", "allowed_in": "Raman", "gruneisen_parameter": 1.37, "slope_cm-1_per_GPa": 2.8, "kinetic_energy_and_motion": "O 88%"}, {"frequency_cm-1": 334, "symmetry": "T2g", "allowed_in": "Raman", "gruneisen_parameter": 1.06, "slope_cm-1_per_GPa": 2.2, "kinetic_energy_and_motion": "O 87%"}, {"frequency_cm-1": 338, "symmetry": "T2g", "allowed_in": "Raman", "gruneisen_parameter": 1.27, "slope_cm-1_per_GPa": 2.7, "kinetic_energy_and_motion": "O 92%"}, {"frequency_cm-1": 339, "symmetry": "T1g", "allowed_in": "neither Raman nor infrared", "gruneisen_parameter": 1.36, "slope_cm-1_per_GPa": 2.9, "kinetic_energy_and_motion": "O 95%"}, {"frequency_cm-1": 341, "symmetry": "T1u", "allowed_in": "infrared", "gruneisen_parameter": 1.49, "slope_cm-1_per_GPa": 3.2, "kinetic_energy_and_motion": "O 60%, Ga 37%; stretches Ga–O"}, {"frequency_cm-1": 343, "symmetry": "A2u", "allowed_in": "neither Raman nor infrared", "gruneisen_parameter": 0.79, "slope_cm-1_per_GPa": 1.7, "kinetic_energy_and_motion": "O 93%"}, {"frequency_cm-1": 354, "symmetry": "T1u", "allowed_in": "infrared", "gruneisen_parameter": 1.26, "slope_cm-1_per_GPa": 2.8, "kinetic_energy_and_motion": "O 90%"}, {"frequency_cm-1": 367, "symmetry": "A1u", "allowed_in": "neither Raman nor infrared", "gruneisen_parameter": 1.72, "slope_cm-1_per_GPa": 3.9, "kinetic_energy_and_motion": "O 94%"}, {"frequency_cm-1": 372, "symmetry": "T1g", "allowed_in": "neither Raman nor infrared", "gruneisen_parameter": 0.97, "slope_cm-1_per_GPa": 2.2, "kinetic_energy_and_motion": "O 95%"}, {"frequency_cm-1": 381, "symmetry": "Eu", "allowed_in": "neither Raman nor infrared", "gruneisen_parameter": 1.59, "slope_cm-1_per_GPa": 3.8, "kinetic_energy_and_motion": "O 96%"}, {"frequency_cm-1": 388, "symmetry": "Eg", "allowed_in": "Raman", "gruneisen_parameter": 0.63, "slope_cm-1_per_GPa": 1.5, "kinetic_energy_and_motion": "O 84%, Ga 16%"}, {"frequency_cm-1": 393, "symmetry": "T2g", "allowed_in": "Raman", "gruneisen_parameter": 1.08, "slope_cm-1_per_GPa": 2.6, "kinetic_energy_and_motion": "O 95%"}, {"frequency_cm-1": 407, "symmetry": "T1u", "allowed_in": "infrared", "gruneisen_parameter": 1.0, "slope_cm-1_per_GPa": 2.5, "kinetic_energy_and_motion": "O 94%"}, {"frequency_cm-1": 431, "symmetry": "A2g", "allowed_in": "neither Raman nor infrared", "gruneisen_parameter": 1.17, "slope_cm-1_per_GPa": 3.1, "kinetic_energy_and_motion": "O 94%"}, {"frequency_cm-1": 432, "symmetry": "T1u", "allowed_in": "infrared", "gruneisen_parameter": 0.91, "slope_cm-1_per_GPa": 2.4, "kinetic_energy_and_motion": "O 87%"}, {"frequency_cm-1": 437, "symmetry": "Eu", "allowed_in": "neither Raman nor infrared", "gruneisen_parameter": 0.91, "slope_cm-1_per_GPa": 2.5, "kinetic_energy_and_motion": "O 92%"}, {"frequency_cm-1": 439, "symmetry": "T2u", "allowed_in": "neither Raman nor infrared", "gruneisen_parameter": 1.05, "slope_cm-1_per_GPa": 2.9, "kinetic_energy_and_motion": "O 94%"}, {"frequency_cm-1": 456, "symmetry": "T2u", "allowed_in": "neither Raman nor infrared", "gruneisen_parameter": 0.84, "slope_cm-1_per_GPa": 2.4, "kinetic_energy_and_motion": "O 93%"}, {"frequency_cm-1": 464, "symmetry": "T2g", "allowed_in": "Raman", "gruneisen_parameter": 0.98, "slope_cm-1_per_GPa": 2.8, "kinetic_energy_and_motion": "O 97%"}, {"frequency_cm-1": 468, "symmetry": "T1g", "allowed_in": "neither Raman nor infrared", "gruneisen_parameter": 1.05, "slope_cm-1_per_GPa": 3.0, "kinetic_energy_and_motion": "O 95%"}, {"frequency_cm-1": 471, "symmetry": "Eg", "allowed_in": "Raman", "gruneisen_parameter": 0.92, "slope_cm-1_per_GPa": 2.7, "kinetic_energy_and_motion": "O 99%"}, {"frequency_cm-1": 476, "symmetry": "T2u", "allowed_in": "neither Raman nor infrared", "gruneisen_parameter": 1.05, "slope_cm-1_per_GPa": 3.1, "kinetic_energy_and_motion": "O 94%"}, {"frequency_cm-1": 480, "symmetry": "T2g", "allowed_in": "Raman", "gruneisen_parameter": 1.21, "slope_cm-1_per_GPa": 3.6, "kinetic_energy_and_motion": "O 86%; stretches Ga–O"}, {"frequency_cm-1": 497, "symmetry": "Eu", "allowed_in": "neither Raman nor infrared", "gruneisen_parameter": 0.79, "slope_cm-1_per_GPa": 2.4, "kinetic_energy_and_motion": "O 87%"}, {"frequency_cm-1": 506, "symmetry": "A1g", "allowed_in": "Raman", "gruneisen_parameter": 0.84, "slope_cm-1_per_GPa": 2.6, "kinetic_energy_and_motion": "O 100%"}, {"frequency_cm-1": 519, "symmetry": "A1u", "allowed_in": "neither Raman nor infrared", "gruneisen_parameter": 0.94, "slope_cm-1_per_GPa": 3.0, "kinetic_energy_and_motion": "O 88%; stretches Ga–O"}, {"frequency_cm-1": 524, "symmetry": "T1g", "allowed_in": "neither Raman nor infrared", "gruneisen_parameter": 1.94, "slope_cm-1_per_GPa": 6.3, "kinetic_energy_and_motion": "O 88%; stretches Ga–O"}, {"frequency_cm-1": 541, "symmetry": "T2g", "allowed_in": "Raman", "gruneisen_parameter": 1.73, "slope_cm-1_per_GPa": 5.8, "kinetic_energy_and_motion": "O 87%; stretches Ga–O"}, {"frequency_cm-1": 542, "symmetry": "T1u", "allowed_in": "infrared", "gruneisen_parameter": 1.87, "slope_cm-1_per_GPa": 6.3, "kinetic_energy_and_motion": "O 88%; stretches Ga–O"}, {"frequency_cm-1": 551, "symmetry": "T2u", "allowed_in": "neither Raman nor infrared", "gruneisen_parameter": 1.73, "slope_cm-1_per_GPa": 5.9, "kinetic_energy_and_motion": "O 88%; stretches Ga–O"}, {"frequency_cm-1": 561, "symmetry": "T2g", "allowed_in": "Raman", "gruneisen_parameter": 1.56, "slope_cm-1_per_GPa": 5.4, "kinetic_energy_and_motion": "O 92%; stretches Ga–O"}, {"frequency_cm-1": 569, "symmetry": "T1u", "allowed_in": "infrared", "gruneisen_parameter": 1.68, "slope_cm-1_per_GPa": 5.9, "kinetic_energy_and_motion": "O 89%; stretches Ga–O"}, {"frequency_cm-1": 579, "symmetry": "Eg", "allowed_in": "Raman", "gruneisen_parameter": 1.59, "slope_cm-1_per_GPa": 5.7, "kinetic_energy_and_motion": "O 86%; stretches Ga–O"}, {"frequency_cm-1": 589, "symmetry": "Eu", "allowed_in": "neither Raman nor infrared", "gruneisen_parameter": 1.55, "slope_cm-1_per_GPa": 5.7, "kinetic_energy_and_motion": "O 89%; stretches Ga–O"}, {"frequency_cm-1": 606, "symmetry": "T2u", "allowed_in": "neither Raman nor infrared", "gruneisen_parameter": 1.47, "slope_cm-1_per_GPa": 5.5, "kinetic_energy_and_motion": "O 89%; stretches Ga–O"}, {"frequency_cm-1": 624, "symmetry": "T1g", "allowed_in": "neither Raman nor infrared", "gruneisen_parameter": 1.34, "slope_cm-1_per_GPa": 5.2, "kinetic_energy_and_motion": "O 92%; stretches Ga–O"}, {"frequency_cm-1": 625, "symmetry": "T1u", "allowed_in": "infrared", "gruneisen_parameter": 1.45, "slope_cm-1_per_GPa": 5.6, "kinetic_energy_and_motion": "O 90%; stretches Ga–O"}, {"frequency_cm-1": 644, "symmetry": "Eg", "allowed_in": "Raman", "gruneisen_parameter": 1.3, "slope_cm-1_per_GPa": 5.2, "kinetic_energy_and_motion": "O 100%; stretches Ga–O"}, {"frequency_cm-1": 663, "symmetry": "Eu", "allowed_in": "neither Raman nor infrared", "gruneisen_parameter": 1.25, "slope_cm-1_per_GPa": 5.2, "kinetic_energy_and_motion": "O 96%; stretches Ga–O"}, {"frequency_cm-1": 674, "symmetry": "T2u", "allowed_in": "neither Raman nor infrared", "gruneisen_parameter": 1.29, "slope_cm-1_per_GPa": 5.4, "kinetic_energy_and_motion": "O 97%; stretches Ga–O"}, {"frequency_cm-1": 674, "symmetry": "A1u", "allowed_in": "neither Raman nor infrared", "gruneisen_parameter": 1.25, "slope_cm-1_per_GPa": 5.2, "kinetic_energy_and_motion": "O 85%; stretches Ga–O"}, {"frequency_cm-1": 675, "symmetry": "A2u", "allowed_in": "neither Raman nor infrared", "gruneisen_parameter": 1.29, "slope_cm-1_per_GPa": 5.4, "kinetic_energy_and_motion": "O 99%; stretches Ga–O"}, {"frequency_cm-1": 677, "symmetry": "T1g", "allowed_in": "neither Raman nor infrared", "gruneisen_parameter": 1.28, "slope_cm-1_per_GPa": 5.4, "kinetic_energy_and_motion": "O 98%; stretches Ga–O"}, {"frequency_cm-1": 692, "symmetry": "A2g", "allowed_in": "neither Raman nor infrared", "gruneisen_parameter": 1.27, "slope_cm-1_per_GPa": 5.4, "kinetic_energy_and_motion": "O 90%; stretches Ga–O"}, {"frequency_cm-1": 695, "symmetry": "T2g", "allowed_in": "Raman", "gruneisen_parameter": 1.24, "slope_cm-1_per_GPa": 5.3, "kinetic_energy_and_motion": "O 89%; stretches Ga–O"}, {"frequency_cm-1": 698, "symmetry": "A1g", "allowed_in": "Raman", "gruneisen_parameter": 1.23, "slope_cm-1_per_GPa": 5.3, "kinetic_energy_and_motion": "O 100%; stretches Ga–O"}], "bulk_modulus_GPa": 161}, "ground_state": {"method": "r²SCAN", "program": "dft", "energy_above_hull_meV_per_atom": 0, "magnetic_order": "none"}, "notes_on_the_results": {"notes": ["A separate calculation of its harmonic spectrum, by frozen waves, found no imaginary mode at its own wavevectors."]}, "run_times": {"this_property": ["r²SCAN relaxation in a fixed cell, 3 runs (80 atoms, 4×4×4 k-mesh): from 31 s (1 step) to 53 s (4 steps) on 16 vCPUs (AMD EPYC), summing to 1.9 min.", "r²SCAN DFPT Γ-point phonons with their ground state, 3 runs (80 atoms, 3×3×3 k-mesh): 3.5 to 5.4 min each on 16 vCPUs (AMD EPYC), summing to 13 min.", "Together these used 4.1 vCPU-hours."]}}